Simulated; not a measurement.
{"formula": "Zr5Zn4", "space_group": "P6_3/mcm", "property": "Bader charges", "method": {"name": "r²SCAN, with Bader's analysis of the density", "program": "our DFT code", "known_error": "In our tests on over 100 crystals, our DFT code's and VASP's mean charges of an element differed by 0.01 e in the median, and by about 0.3 e at most, in perchlorates, where our DFT code's match a calculation with all the electrons."}, "notes": ["Sites are numbered by element in the order of the structure's list, and are given only where an element's atoms differ by 0.05 e or more.", "A Bader charge is not an oxidation state: in a salt it's usually smaller, and in an alloy it also counts how the atoms share the space.", "Our own script averages the atoms' charges, and gives any maximum of the density on a bond between two like atoms of a non-metal or metalloid to those atoms.", "Electrons between the atoms, as in an electride, count as an atom's unless the density has a maximum there."], "caution": "The crystal's structure or ground state is in some doubt; see the notes after the results.", "structure": {"cell": {"a": 8.31, "c": 5.761}, "sites": [["Zr", "4d", "1/3", "2/3", 0], ["Zr", "6g", 0.2989, 0, 0.25], ["Zn", "2b", 0, 0, 0], ["Zn", "6g", 0.637, 0, 0.25]], "relaxed_in": "r²SCAN", "starting_structure": "a calculated one from the Alexandria database"}, "values": {"mean_charges_e": {"Zr": 0.98, "Zn": -1.23}, "charges_of_unlike_sites_e": {"Zr1": 0.71, "Zr2": 1.16, "Zn1": -0.8, "Zn2": -1.37}, "mean_basin_volumes_Å3": {"Zr": 17.5, "Zn": 21.2}}, "ground_state": {"method": "r²SCAN", "program": "our DFT code", "energy_above_hull_meV_per_atom": 55, "magnetic_order": "antiferromagnetic"}, "notes_on_the_results": {"notes": ["The remaining notes are on the crystal's structure and ground state.", "DFT often gives a metal weak moments that the real one lacks, so this one's may not be real."]}, "run_times": {"this_property": ["Our DFT code, r²SCAN single point with Bader charges, 2 runs (18 atoms, 324 k-points, spin-polarised): 62 to 65 s each on 16 vCPUs (AMD EPYC)."]}}